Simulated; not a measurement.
{"formula": "Mg2Pd3Sn3", "space_group": "P6_3/mcm", "property": "optical response and colour of a metal", "method": {"name": "r²SCAN", "program": "dft", "known_error": "In our tests on 21 metals, its reflectance near 633 nm missed the measured one by 4 percentage points in the median, but by 19 to 28 in copper, TiN and AuAl₂, and in an earlier test by 38 in VN."}, "notes": ["The spectrum is that of independent particles, without local fields or spin–orbit coupling. The free electrons' damping isn't calculated, but taken as 0.1 eV. The transitions between bands are smeared by 0.1 eV, and their lifetimes, which would smooth peaks and dips, are left out.", "A reflectance is a flat surface's at normal incidence, and the colour is that of its mirror reflection in daylight. They and ε are means over polarisations. The film is free-standing and has that mean ε, and the sunlight is AM1.5G. The sphere is far smaller than the wavelength, and a value for a range is a mean over photon energy.", "The lowest plasmon is taken as the first energy at which ε₁ rises through zero with an ε₂ under 2, or under 5 if that zero is sharp. The strongest peak of energy loss can lie far higher. Over 8 eV ε₁ often grazes zero, so the plasmon can be many eV wide, and another zero could have counted. Its energy hasn't been tested against measurement.", "The remaining notes are on the crystal's structure and ground state.", "r²SCAN puts grey tin, the reference for Sn, about 0.1 eV per atom too far below white tin, the metal (against the real difference in Mehl et al., arXiv:2010.07168). So a metal's formation energy can be about 0.1 eV too high for each Sn atom, as our fit to measured intermetallics also finds, with a wide scatter. That changes its energy above the hull only where elemental Sn is a competing phase."], "structure": {"cell": {"a": 7.927, "c": 5.771}, "sites": [["Mg", "4d", "1/3", "2/3", 0], ["Pd", "6g", 0.3778, 0, 0.25], ["Sn", "6g", 0.7181, 0, 0.25]], "relaxed_in": "r²SCAN", "starting_structure": "a calculated one from the Alexandria database"}, "values": {"unscreened_plasma_energy_of_free_electrons_eV": 5.25, "least_unscreened_plasma_energy_over_polarisations_eV": 5.0, "polarisation_of_plasmon_and_onset": "none, as they are those of the mean ε", "lowest_plasmon_eV": 13.02, "interband_onset_eV": null, "reflectance_percent": {"450 nm": 63, "550 nm": 66, "633 nm": 65, "650 nm": 65}, "permittivity_at_633_nm": {"ε1": -9.1, "ε2": 24}, "interband_ε2": {"0.5 eV": 63, "0.75 eV": 53, "1 eV": 43, "1.25 eV": 37, "1.5 eV": 25, "2 eV": 23, "3 eV": 9.7, "5 eV": 5.6}, "plasmonic_quality_−ε1/ε2_at_633_nm": 0.38, "colour_CIELAB": {"L*": 85, "a*": -2, "b*": 2, "C*": 3}, "sunlight_absorbed_by_an_opaque_piece_percent": 31, "daylight_through_a_10_nm_film_percent": 20, "width_of_hyperbolic_range_eV": 0.0, "absorption_of_a_small_sphere_in_water_um2_per_um3": {"400 to 700 nm": 16, "700 to 1350 nm": 4.1}, "mean_interband_ε2_from_800_to_2500_nm": 44}, "ground_state": {"method": "r²SCAN", "program": "dft", "energy_above_hull_meV_per_atom": 103, "magnetic_order": "none"}, "notes_on_the_results": {"notes": ["The free electrons' plasma energy is 5.25 eV (5.4 across c and 5.0 along c). With the transitions between bands, the lowest plasmon lies at 13.02 eV, where the mean ε₁ rises through zero and ε₂, with the free electrons' part, is 0.92.", "The mean ε₂ of the transitions between bands is already over 1 at 0.3 eV, the lowest energy that is looked at, so no onset is given. A clear window, in which it stays under 1 just above the plasmon, is looked for only where the plasmon lies under 5 eV.", "At 633 nm, depending on the polarisation, it reflects 64% across c and 67% along c, a contrast of 3 points.", "The absorption of a small sphere of it in water has no strong, clear peak between 0.5 and 5 eV, but rises to 93 μm² per μm³ by 5 eV. The sphere's plasmon needs ε₁ near −3.5 and a small ε₂."]}, "run_times": {"this_property": ["r²SCAN single point with independent-particle optics (16 atoms, 288 k-points, 239 bands, k·p interpolation between the k-points): 3.3 min on 4 vCPUs (AMD EPYC)."]}}